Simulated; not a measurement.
{"material": "amorphous Ti₅₃Si₃₂Cu₁₅", "nominal_atomic_percent": {"Cu": 15.0, "Si": 32.0, "Ti": 53.0}, "how_its_cells_were_made": "The learned potential PET-MAD-S 1.6 cooled 6 melts of about 100 atoms (starting temperature 2000 to 2300 K) at 22 to 25 K/ps, with its pressure corrected to DFT's, to 45% of their starting temperature, and then to 300 K in a few ps. VASP, in r²SCAN at one k-point, without spin, then relaxed each glass's atoms and volume at 0 K. So fast a quench leaves more disorder than a real glass has, and the composition may really crystallise or unmix.", "cell": "Number 1 of 6. One cell's values scatter about the glass's.", "atoms_in_the_cell": {"Cu": 14, "Si": 31, "Ti": 51}, "structure": {"method": "A learned potential's quench, relaxed in r²SCAN by VASP.", "cubic_cell_side_angstrom": 11.321, "positions_angstrom": {"Cu": [[0.4, 0.69, 7.26], [2.88, 0.6, 7.33], [7.08, 4.24, 9.52], [6.86, 5.82, 7.49], [11.11, 3.67, 9.78], [3.17, 9.49, 4.71], [9.17, 5.06, 8.02], [5.3, 6.3, 9.45], [8.59, 0.4, 9.02], [9.17, 5.02, 10.49], [5.72, 8.59, 11.06], [9.54, 8.38, 3.44], [2.13, 0.35, 5.09], [8.14, 2.49, 7.8]], "Si": [[11.11, 0.05, 5.1], [2.44, 9.25, 11.27], [2.91, 4.6, 0.45], [2.47, 1.65, 1.81], [7.31, 8.69, 3.85], [7.86, 8.22, 7.38], [3.8, 1.55, 9.81], [2.6, 10.97, 2.9], [6.01, 3.73, 2.88], [9.03, 5.67, 1.33], [8.05, 4.2, 6.1], [10.86, 10.16, 8.47], [10.11, 10.13, 1.91], [4.52, 0.38, 5.47], [1.73, 4.88, 6.76], [9.97, 7.28, 10.6], [2.07, 7.34, 7.44], [11.29, 5.74, 8.81], [1.79, 6.51, 2.24], [10.83, 3.51, 3.66], [10.88, 7.56, 5.29], [5.6, 7.79, 7.38], [5.97, 3.58, 7.42], [4.5, 10.66, 9.42], [8.88, 2.64, 10.16], [3.22, 4.55, 4.77], [10.63, 2.81, 7.6], [6.8, 10.57, 0.53], [5.48, 7.83, 2.01], [7.88, 0.37, 6.69], [8.9, 2.0, 2.83]], "Ti": [[2.41, 5.51, 9.33], [0.19, 8.14, 1.15], [9.64, 9.77, 10.61], [6.57, 2.03, 5.12], [1.84, 2.81, 8.38], [3.16, 8.63, 2.34], [4.11, 5.72, 7.13], [5.57, 0.99, 7.77], [4.07, 11.22, 0.69], [9.48, 9.68, 6.08], [3.84, 2.82, 6.44], [5.36, 10.32, 3.2], [1.75, 3.95, 2.63], [0.07, 1.14, 2.86], [10.2, 7.74, 7.85], [6.41, 5.91, 0.47], [6.77, 9.91, 8.84], [5.03, 7.57, 4.65], [8.46, 4.26, 3.68], [8.96, 0.77, 0.65], [6.4, 9.89, 5.88], [5.76, 4.84, 5.1], [8.1, 8.34, 1.17], [7.61, 7.17, 9.68], [2.04, 6.87, 4.85], [1.03, 9.45, 6.56], [1.08, 2.67, 5.52], [3.74, 8.22, 9.25], [7.57, 3.38, 0.88], [6.43, 1.46, 10.41], [0.9, 11.01, 0.76], [4.02, 2.26, 3.7], [10.67, 4.92, 5.8], [1.91, 10.97, 9.44], [0.62, 9.41, 3.69], [3.46, 7.0, 0.16], [7.1, 6.22, 2.99], [8.36, 6.73, 5.39], [3.9, 9.58, 7.06], [0.46, 5.5, 0.22], [4.22, 5.61, 2.63], [9.55, 2.03, 5.4], [8.57, 11.03, 3.92], [4.61, 2.8, 0.88], [6.47, 1.26, 2.15], [10.42, 3.26, 1.06], [0.88, 8.08, 9.66], [4.52, 3.92, 9.7], [1.75, 2.5, 11.01], [10.97, 1.11, 9.86], [10.74, 6.04, 3.12]]}}, "density": {"method": "The volume that VASP's r²SCAN gave after the learned potential's quench.", "known_error": "Against 31 measured amorphous metals it was 3% high on average, and its root-mean-square error in a change was 9%.", "g_per_cm3": 4.81}, "resistivity": {"method": "Calculated by the Kubo–Greenwood formula, in r²SCAN without spin, by our plane-wave PAW DFT code, at 500 eV on a shifted 3×3×3 mesh. The formula's delta function is broadened to a half-width of 0.1 eV at 1/e of its height. The conductivity is averaged over the axes. The structure is VASP's relaxed one, with no thermal motion, so the temperature enters only by the Fermi function. Spin–orbit coupling, localisation beyond the cell, and a real sample's impurities, voids and surfaces are left out.", "known_error": "It narrowly missed our bar on 93 measured amorphous metals with under 40% of Mn, Fe and Co. It was about 10% low on average, and the root-mean-square error of the logarithm was 26% (32% among films), against 53% for one constant. By a split made afterwards, the 71 that are based on transition metals give 21% against 28%, with 83% of clearly different pairs in the right order, where our bar is 85%. All ten that measure over 300 µΩ cm came out at 0.4 to 0.7 of that. Only one of the 93 held nitrogen, and none was a boride or phosphide of an early transition metal.", "cautions": ["Some of these results are doubtful; see the notes after them."], "at_300_k_microohm_cm": 225.0, "at_other_broadenings_microohm_cm": {"0.05 eV": 231.0, "0.2 eV": 216.0, "0.4 eV": 202.0}, "notes_on_the_results": {"cautions": ["In this cell, the program found no broadening at which the conductivity is level at 300 K.", "The ten checked alloys that were calculated at over 200 µΩ cm came out at 0.5 to 1.4 of their measured values, and mostly too low."]}}, "density_of_states": {"method": "Our sums over the same levels, in r²SCAN without spin, by our plane-wave PAW DFT code, each broadened by exp(−x²/s²) with s = 0.15 eV, and counting both spins.", "known_error": "It wasn't checked against measurements. A measured Sommerfeld coefficient is larger than the bare one, by the electrons' coupling to vibrations and spins.", "at_the_fermi_level_per_ev_and_atom": 0.73}, "run_times": ["r²SCAN ground state and Kubo–Greenwood sums in our DFT code (96 atoms): 166 s on 16 vCPUs (AMD EPYC)."]}